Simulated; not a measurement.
{"formula": "PaTcO5", "space_group": "C2/c", "property": "Bader charges", "method": {"name": "r²SCAN, with Bader's analysis of the density", "program": "our DFT code", "known_error": "In our tests on over 100 crystals, our DFT code's and VASP's mean charges of an element differed by 0.01 e in the median, and by about 0.3 e at most, in perchlorates, where our DFT code's match a calculation with all the electrons."}, "notes": ["Sites are numbered by element in the order of the structure's list, and are given only where an element's atoms differ by 0.05 e or more.", "A Bader charge is not an oxidation state: in a salt it's usually smaller, and in an alloy it also counts how the atoms share the space.", "Our own script averages the atoms' charges, and gives any maximum of the density on a bond between two like atoms of a non-metal or metalloid to those atoms.", "Electrons between the atoms, as in an electride, count as an atom's unless the density has a maximum there.", "The values leave out spin–orbit coupling.", "The remaining notes are on the crystal's structure and ground state.", "Few compounds of Pa have been made, so a missing competing phase is likelier than usual.", "Without a U, r²SCAN can turn an insulating oxide or halide with moments into a metal.", "r²SCAN can give a metal moments that are too large, or that the real one lacks, and can choose the wrong order."], "values": {"mean_charges_e": {"Pa": 3.03, "Tc": 2.43, "O": -1.09}, "charges_of_unlike_sites_e": {"O1": -1.07, "O2": -1.14, "O3": -1.06}, "mean_basin_volumes_Å3": {"Pa": 15.5, "Tc": 9.7, "O": 14.1}}, "structure": {"cell": {"a": 8.758, "b": 6.445, "c": 7.49, "beta": 115.13}, "sites": [["Pa", "4e", 0, 0.4561, 0.25], ["Tc", "4a", 0, 0, 0], ["O", "4e", 0, 0.0831, 0.25], ["O", "8f", 0.0123, 0.2995, 0.9676], ["O", "8f", 0.2407, 0.023, 0.6239]], "relaxed_in": "r²SCAN", "starting_structure": "a calculated one from the Alexandria database"}, "ground_state": {"method": "r²SCAN", "program": "our DFT code", "energy_above_hull_meV_per_atom": 46, "magnetic_order": "ferromagnetic"}, "run_times": {"this_property": ["Our DFT code, r²SCAN single point with Bader charges (14 atoms, 768 k-points, spin-polarised): 3.0 min on 16 vCPUs (Intel Xeon)."]}}